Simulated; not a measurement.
{"material": "amorphous Ta₂O₅", "defect": "Cu in place of Ta", "method": "These results are calculated by density functional theory, in the hybrid HSE06 unless a key names another functional. The film is modelled by 6 periodic cells, with no surface, which were chosen from 8 for a low energy and a wide gap. First the learned potential PET-MAD-S 1.6 quenched them from the melt at about 70 K/ps, with springs to keep hot anions from pairing. r²SCAN then aged each by keeping whichever of over 100 local disturbances lowered it, and r²SCAN+rVV10 relaxed it to zero stress. Plain r²SCAN then relaxed its atoms once more. Each site is a random Ta atom of a cell. The film only relaxes about the defect, and isn't melted or annealed with it, so an impurity that was there during growth may be bonded otherwise. Our plane-wave PAW DFT code relaxed each charge at fixed volume and spin, first in r²SCAN (500 eV) from distorted starts and from the neighbouring charges' structures, and then in HSE06 (450 eV) from the best of those, at Γ. Spin–orbit coupling and zero-point motion are left out. Charged cells have Kumagai and Oba's correction, and vertical levels that of Gake et al., both in our own code, with the film's dielectric constants from perturbation theory in r²SCAN, at Γ in one to three of its cells. A carrier that is trapped away from the defect gets a point charge of its own, even in a neutral cell. Where such a neutral has one pair and no spin, the defect's point charge is shifted by the dipole of the ions' moves. With a distant carrier the correction is rough, and can be off by more than the error stated below.", "known_error": "In our tests, mostly on vacancies, H and main-group guests in oxides and nitrides, a site's thermodynamic level in HSE06 moved by 0.05 eV in VASP at the same structures (root mean square), by 0.2 in a cell four times as large, and by 0.2 with 60% more starts, which moved a mean of six sites by 0.1. Most hardly moved, and a few by 1 eV or more. Those starts moved HSE06's vertical levels by 0.4 eV, and formation energies in both HSE06 and r²SCAN by 0.2, apart from two sites in Si₃N₄. Where we compared them, HSE06's gaps of such cells lay from about 1.5 eV under measured ones (SiO₂ and AlN) to about 1 over (Nb₂O₅), so whether a level near an edge is in a real film's gap isn't settled.", "check_against_measurements": "In HSE06, eleven vertical levels in amorphous oxides were 0.9 eV from measured absorption, photoemission and detrapping energies (root mean square), which misses our bar of 0.6, though an absorption also has the attraction that these leave out. The error in a change was 1.2 eV, against 2.1 for predicting none. HSE06's thermodynamic levels in two silicate glasses failed against redox potentials in melts: under 80% of pairs were in order, and changes were worse than predicting none. A melt compensates each charge and these cells don't, and the errors follow the defect's charge, by about 1 eV for each unit.", "definitions": "A level is the Fermi level at which two relaxed charges are equal in energy, whatever barrier lies between them. A vertical level keeps the atoms of its first charge, and has no attraction between electron and hole. Each method's edges are its own highest filled and lowest empty levels of the same cell with nothing added. They can be tail states, and they and the film's own traps can lie on the miscoordinated atoms that a fast quench leaves. U is the level at which a charge gains an electron less that at which it loses one. It is given only at sites where every carrier is on or beside the defect, and the spin on the Cu changes in both steps with no bond between anions made or broken, so its mean needn't be the difference of the mean levels. A carrier counts as spread if under about half of it lies in a sphere of 15 atoms' volume. So small a cell can't hold a shallow, hydrogen-like state. A state with no unpaired electron is spin-restricted. Some vertical levels' final states were also tried with two unpaired electrons, of parallel or opposed spins, and the lowest that is on or beside the defect counts. Each method has its own state of each charge, which is the lowest that it found before any correction, except that one with a spread carrier has to be 0.7 eV lower to count, and one with a carrier trapped elsewhere 0.5 eV. Charges that weren't tried can be lower, as the film itself can trap further carriers. A bond is any contact within 0.45 Å of the covalent radii's sum that no third atom bridges at over 80°. But two cations, or two anions, that have two N or O neighbours in common count as bonded only if they share a filled orbital near the gap. Formation energies have the Fermi level at the method's own valence edge, and exchange atoms with fcc Cu and bcc Ta. They leave out what the glass itself gained, where undoing the defect shows a gain. If the Cu held all the change, its formal valence would be the charge plus 5.", "charges_tried": ["0", "−1", "−2", "−3", "−4"], "sites": 6, "levels": [{"charges": "0/−1", "above_valence_edge_in_hse06_ev": null, "below_conduction_edge_in_hse06_ev": null, "above_valence_edge_by_site_in_hse06_ev": [null, 2.43, 2.29, 1.96, null, null], "above_valence_edge_where_all_carriers_are_on_or_beside_the_defect_in_hse06_ev": null, "above_valence_edge_in_r2scan_ev": null, "notes_on_hse06": ["At 2 of the 6 sites a carrier lies mainly on the film's atoms beyond the defect's first neighbours at charge 0, in a trap that the film has anyway or that the defect made.", "At 1 of the 6 sites there is no value, as at charge −1 two holes may do better in the bond that they make in the cell with nothing added, which the search didn't settle.", "At 1 of the 6 sites the spin changes on the atoms beside the Cu, and hardly on the Cu itself.", "At 1 of the 6 sites there is no value, as at charge 0 and −1 two holes may do better in the bond that they make in the cell with nothing added, which the search didn't settle.", "At 1 of the 6 sites there is no value, as at charge 0 two holes may do better in the bond that they make in the cell with nothing added, which the search didn't settle."]}, {"charges": "−1/−2", "above_valence_edge_in_hse06_ev": null, "below_conduction_edge_in_hse06_ev": null, "above_valence_edge_by_site_in_hse06_ev": [null, 1.8, 2.23, 2.62, null, 2.46], "above_valence_edge_in_r2scan_ev": null, "notes_on_hse06": ["At 2 of the 6 sites there is no value, as at charge −1 two holes may do better in the bond that they make in the cell with nothing added, which the search didn't settle.", "At 2 of the 6 sites neither charge is the lowest anywhere in the gap."]}, {"charges": "−2/−3", "above_valence_edge_in_hse06_ev": {"mean": 1.62, "standard_deviation": 0.3, "sites": 6}, "below_conduction_edge_in_hse06_ev": {"mean": 3.26, "standard_deviation": 0.28, "sites": 6}, "above_valence_edge_by_site_in_hse06_ev": [1.44, 1.79, 1.46, 1.81, 1.21, 2.02], "above_valence_edge_in_r2scan_ev": {"mean": 1.35, "standard_deviation": 0.28, "sites": 6}, "notes_on_hse06": ["At 2 of the 6 sites the spin changes on the atoms beside the Cu, and hardly on the Cu itself."]}, {"charges": "−3/−4", "above_valence_edge_in_hse06_ev": {"mean": 4.09, "standard_deviation": 0.55, "sites": 6}, "below_conduction_edge_in_hse06_ev": {"mean": 0.79, "standard_deviation": 0.51, "sites": 6}, "above_valence_edge_by_site_in_hse06_ev": [3.97, 3.59, 4.52, 4.97, 3.94, 3.55], "above_valence_edge_in_r2scan_ev": {"mean": 3.12, "standard_deviation": 0.46, "sites": 6}}, {"charges": "0/−2", "above_valence_edge_in_hse06_ev": null, "below_conduction_edge_in_hse06_ev": null, "above_valence_edge_by_site_in_hse06_ev": [2.0, 2.11, 2.26, 2.29, null, null], "above_valence_edge_where_all_carriers_are_on_or_beside_the_defect_in_hse06_ev": null, "above_valence_edge_in_r2scan_ev": null, "notes_on_hse06": ["At 2 of the 6 sites a carrier lies mainly on the film's atoms beyond the defect's first neighbours at charge 0, in a trap that the film has anyway or that the defect made.", "At 2 of the 6 sites there is no value, as at charge 0 two holes may do better in the bond that they make in the cell with nothing added, which the search didn't settle."]}, {"charges": "−1/−3", "above_valence_edge_in_hse06_ev": null, "below_conduction_edge_in_hse06_ev": null, "above_valence_edge_by_site_in_hse06_ev": [null, 1.79, 1.84, 2.21, null, 2.24], "above_valence_edge_in_r2scan_ev": null, "notes_on_hse06": ["At 2 of the 6 sites there is no value, as at charge −1 two holes may do better in the bond that they make in the cell with nothing added, which the search didn't settle."]}, {"charges": "0/−3", "above_valence_edge_in_hse06_ev": null, "below_conduction_edge_in_hse06_ev": null, "above_valence_edge_by_site_in_hse06_ev": [1.81, 2.0, 1.99, 2.13, null, null], "above_valence_edge_where_all_carriers_are_on_or_beside_the_defect_in_hse06_ev": null, "above_valence_edge_in_r2scan_ev": null, "notes_on_hse06": ["At 2 of the 6 sites a carrier lies mainly on the film's atoms beyond the defect's first neighbours at charge 0, in a trap that the film has anyway or that the defect made.", "At 2 of the 6 sites there is no value, as at charge 0 two holes may do better in the bond that they make in the cell with nothing added, which the search didn't settle."]}], "vertical_levels": [{"from_charge": "0", "to_charge": "−1", "above_valence_edge_in_hse06_ev": null, "below_conduction_edge_in_hse06_ev": null, "above_valence_edge_by_site_in_hse06_ev": [3.79, null, null, 3.82, null, null], "notes_on_hse06": ["At 4 of the 6 sites there is no value, as a carrier lay away from the defect, the orbital nearest the gap wasn't the defect's, the changed state wasn't found on it, a calculation failed, or a relaxed state is in doubt. Any mean leaves such sites out."]}, {"from_charge": "−1", "to_charge": "0", "above_valence_edge_in_hse06_ev": null, "below_conduction_edge_in_hse06_ev": null, "above_valence_edge_by_site_in_hse06_ev": [null, 0.5, 0.6, 0.51, null, 0.15], "notes_on_hse06": ["At 2 of the 6 sites there is no value, as a carrier lay away from the defect, the orbital nearest the gap wasn't the defect's, the changed state wasn't found on it, a calculation failed, or a relaxed state is in doubt. Any mean leaves such sites out."]}, {"from_charge": "−1", "to_charge": "−2", "above_valence_edge_in_hse06_ev": null, "below_conduction_edge_in_hse06_ev": null, "above_valence_edge_by_site_in_hse06_ev": [null, 4.82, 5.01, 5.23, null, 4.59], "notes_on_hse06": ["At 2 of the 6 sites there is no value, as a carrier lay away from the defect, the orbital nearest the gap wasn't the defect's, the changed state wasn't found on it, a calculation failed, or a relaxed state is in doubt. Any mean leaves such sites out.", "At 2 of the 6 sites it lies within the conduction band."]}, {"from_charge": "−2", "to_charge": "−1", "above_valence_edge_in_hse06_ev": {"mean": 0.19, "standard_deviation": 0.06, "sites": 3}, "below_conduction_edge_in_hse06_ev": {"mean": 4.73, "standard_deviation": 0.15, "sites": 3}, "above_valence_edge_by_site_in_hse06_ev": [null, 0.16, null, 0.16, null, 0.26], "notes_on_hse06": ["At 3 of the 6 sites there is no value, as a carrier lay away from the defect, the orbital nearest the gap wasn't the defect's, the changed state wasn't found on it, a calculation failed, or a relaxed state is in doubt. Any mean leaves such sites out."]}, {"from_charge": "−2", "to_charge": "−3", "above_valence_edge_in_hse06_ev": {"mean": 2.98, "standard_deviation": 0.34, "sites": 6}, "below_conduction_edge_in_hse06_ev": {"mean": 1.9, "standard_deviation": 0.35, "sites": 6}, "above_valence_edge_by_site_in_hse06_ev": [3.09, 3.25, 2.71, 2.95, 2.49, 3.42]}, {"from_charge": "−3", "to_charge": "−2", "above_valence_edge_in_hse06_ev": {"mean": 0.51, "standard_deviation": 0.22, "sites": 6}, "below_conduction_edge_in_hse06_ev": {"mean": 4.37, "standard_deviation": 0.2, "sites": 6}, "above_valence_edge_by_site_in_hse06_ev": [0.4, 0.32, 0.55, 0.72, 0.27, 0.8]}, {"from_charge": "−3", "to_charge": "−4", "above_valence_edge_in_hse06_ev": {"mean": 5.19, "standard_deviation": 0.35, "sites": 6}, "below_conduction_edge_in_hse06_ev": {"mean": -0.3, "standard_deviation": 0.3, "sites": 6}, "above_valence_edge_by_site_in_hse06_ev": [4.79, 4.98, 5.31, 5.81, 5.03, 5.21], "notes_on_hse06": ["At 5 of the 6 sites it lies within the conduction band."]}, {"from_charge": "−4", "to_charge": "−3", "above_valence_edge_in_hse06_ev": {"mean": 2.92, "standard_deviation": 0.61, "sites": 6}, "below_conduction_edge_in_hse06_ev": {"mean": 1.96, "standard_deviation": 0.58, "sites": 6}, "above_valence_edge_by_site_in_hse06_ev": [2.87, 2.49, 3.5, 3.85, 2.43, 2.4]}], "u_by_charge_in_hse06_ev": {"−3": {"mean": 2.39, "standard_deviation": 0.84, "sites": 4}}, "states_in_hse06": [{"charge": "0", "sites_by_where_its_carriers_lie": null, "sites_where_it_is_the_lowest_of_the_charges_tried_somewhere_in_the_gap": 3, "sites_where_the_lowest_charge_is_unknown_as_one_has_no_energy": 3, "sites_by_unpaired_electrons": null, "sites_by_element_with_most_spin": null, "sites_with_a_new_bond_between_anions": null, "spin_on_the_added_Cu_where_the_state_has_unpaired_electrons": null, "bonds_of_the_added_Cu": null, "formation_energy_in_r2scan_ev": null}, {"charge": "−1", "sites_by_where_its_carriers_lie": null, "sites_where_it_is_the_lowest_of_the_charges_tried_somewhere_in_the_gap": 1, "sites_where_the_lowest_charge_is_unknown_as_one_has_no_energy": 3, "sites_by_unpaired_electrons": null, "sites_by_element_with_most_spin": null, "sites_with_a_new_bond_between_anions": null, "spin_on_the_added_Cu_where_the_state_has_unpaired_electrons": null, "bonds_of_the_added_Cu": null, "formation_energy_in_r2scan_ev": null}, {"charge": "−2", "sites_by_where_its_carriers_lie": {"on or beside the defect": 6}, "sites_where_it_is_the_lowest_of_the_charges_tried_somewhere_in_the_gap": 0, "sites_where_the_lowest_charge_is_unknown_as_one_has_no_energy": 3, "sites_by_unpaired_electrons": {"2": 3, "0": 3}, "sites_by_element_with_most_spin": {"Cu": 2, "O": 1}, "spin_on_the_added_Cu_where_the_state_has_unpaired_electrons": {"mean": 0.89, "standard_deviation": 0.09, "sites": 3}, "bonds_of_the_added_Cu": {"O": {"mean_number": 4.5, "mean_length_angstrom": 1.92}}, "formation_energy_in_r2scan_ev": null}, {"charge": "−3", "sites_by_where_its_carriers_lie": {"on or beside the defect": 6}, "sites_where_it_is_the_lowest_of_the_charges_tried_somewhere_in_the_gap": 3, "sites_where_the_lowest_charge_is_unknown_as_one_has_no_energy": 3, "sites_by_unpaired_electrons": {"1": 6}, "sites_by_element_with_most_spin": {"Cu": 6}, "spin_on_the_added_Cu_where_the_state_has_unpaired_electrons": {"mean": 0.76, "standard_deviation": 0.03, "sites": 6}, "bonds_of_the_added_Cu": {"O": {"mean_number": 4.2, "mean_length_angstrom": 1.96}}, "formation_energy_in_r2scan_ev": null}, {"charge": "−4", "sites_by_where_its_carriers_lie": {"on or beside the defect": 6}, "sites_where_it_is_the_lowest_of_the_charges_tried_somewhere_in_the_gap": 3, "sites_where_the_lowest_charge_is_unknown_as_one_has_no_energy": 3, "sites_by_unpaired_electrons": {"0": 6}, "bonds_of_the_added_Cu": {"O": {"mean_number": 3.3, "mean_length_angstrom": 2.01}}, "formation_energy_in_r2scan_ev": null}], "film": {"cells": 6, "atoms_in_a_cell": {"O": 75, "Ta": 30}, "atoms_of_all_its_cells_by_number_of_bonds_in_r2scan": {"O": {"2": 305, "3": 144, "4": 1}, "Ta": {"4": 2, "5": 50, "6": 109, "7": 18, "8": 1}}, "density_in_r2scan_rvv10_g_per_cm3": 7.66, "static_dielectric_constant_in_r2scan": 22.49, "electronic_dielectric_constant_in_r2scan": 4.44, "gap_in_hse06_ev": 4.88, "gap_in_r2scan_ev": 3.78, "cells_found_to_trap_one_hole_stably_with_nothing_added_in_hse06": "6 of 6", "level_of_that_hole_above_valence_edge_in_hse06_ev": {"mean": 1.01, "standard_deviation": 0.08, "sites": 6}, "cells_found_to_trap_one_electron_stably_with_nothing_added_in_hse06": "6 of 6", "level_of_that_electron_above_valence_edge_in_hse06_ev": {"mean": 4.6, "standard_deviation": 0.14, "sites": 6}}, "run_times": ["a batch of r²SCAN relaxations in our DFT code, 222 runs (105 atoms): 13 to 802 s each on 16 vCPUs (AMD EPYC, Intel Xeon).", "a batch of HSE06 relaxations in our DFT code, 59 runs (105 atoms): 47 to 2,926 s each on 16 vCPUs (AMD EPYC).", "a batch of HSE06 single points in our DFT code, 6 runs (105 atoms): 378 to 655 s each on 16 vCPUs (AMD EPYC).", "a further r²SCAN relaxation in our DFT code, 4 runs: 19 to 89 s each on 8 vCPUs (Intel Xeon).", "a further HSE06 relaxation in our DFT code, 4 runs: 89 to 238 s each on 8 vCPUs (Intel Xeon).", "a further HSE06 single point in our DFT code, 7 runs (105 atoms): 180 to 429 s each on 8 vCPUs (Intel Xeon).", "a further HSE06 relaxation in our DFT code, 2 runs: 47 to 184 s each on 16 vCPUs (Intel Xeon)."]}